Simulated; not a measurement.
{"formula": "NbPtSi", "space_group": "Pnma", "property": "surface energy and work function", "of": {"face": "(2 1 0)", "termination": "Si, with Nb at 0.23 Å beneath it as cut"}, "method": {"name": "r²SCAN on a slab", "program": "dft", "known_error": "In our r²SCAN tests, work functions were 0.2 eV too low on average and up to 0.7 (37 faces of 16 crystals), and five elements' mean surface energies within 21% of measurement; compounds' are untested."}, "notes": ["The surface stress is rough: in our test on one face of a metal, it went from 0.8 to 1.9 N/m with the mesh and the thickness.", "The slab is bare and stoichiometric. A learned potential (PET-OMat) chose its cut and starting positions, from which r²SCAN relaxed it. A reconstruction may have been missed, and no other thickness was tried.", "The values leave out spin–orbit coupling."], "values": {"surface_energy_J_per_m2": 1.9, "work_function_eV": 4.66, "tensile_surface_stress_averaged_over_directions_N_per_m": 3.6, "outer_atoms_move_out_from_slab_middle_A": {"Si": -0.03}}, "structure": {"cell": {"a": 6.465, "b": 3.818, "c": 7.383}, "sites": [["Nb", "4c", 0.0267, 0.25, 0.1638], ["Pt", "4c", 0.1514, 0.25, 0.5656], ["Si", "4c", 0.27, 0.25, 0.8737]], "relaxed_in": "r²SCAN", "starting_structure": "a measured one from the Crystallography Open Database", "slab": {"atoms": 60, "thickness_A": 12.3, "surface_cell": {"a": 7.38, "b": 10.01, "gamma": 90.0}}}, "ground_state": {"method": "r²SCAN", "program": "dft", "energy_above_hull_meV_per_atom": 0, "magnetic_order": "none"}, "notes_on_the_results": {"notes": ["The cut breaks 16.2 Nb–Pt (2.92 to 2.99 Å), 10.8 Nb–Si (2.72 to 2.79 Å), 10.8 Pt–Si (2.43 to 2.51 Å), 8.1 Nb–Nb (3.10 to 3.47 Å) and 2.7 Pt–Pt (2.90 Å) bonds per nm², for the two new faces together."]}, "run_times": {"this_property": ["The learned potential PET-OMat, first guess at the structure, which DFT may not use (12 atoms): 8 s on 4 vCPUs (AMD EPYC).", "The learned potential PET-OMat, screening and relaxations of candidate slabs, 3 runs (at most 112 atoms): from 48 s (1 face) to 2.5 min (13 faces) on 16 vCPUs (AMD EPYC), summing to 4.4 min.", "r²SCAN relaxation in a fixed cell, 3 runs (cell with vacuum): from 26 s (24 atoms, 50 k-points, 6 steps) to 70 s (60 atoms, 20 k-points, 6 steps) on 16 vCPUs (AMD EPYC), summing to 2.3 min.", "r²SCAN single point, 6 runs: from 13 s (12 atoms, 1,320 k-points) to 98 s (60 atoms, 48 k-points, cell with vacuum) on 16 vCPUs (AMD EPYC), summing to 3.6 min.", "Together these used 2.8 vCPU-hours.", "These runs were for 3 cuts of its faces together."]}}